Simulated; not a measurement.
{"formula": "ScPtGaGe", "space_group": "C2/m", "property": "plasma frequency and Fermi velocity", "method": {"name": "r²SCAN", "program": "The DFT code and BoltzTraP2 26.3.1", "known_error": "In our tests on 28 metals, its plasma frequencies missed the measured ones by 13% in the median and were mostly too high, most of all in the magnets Fe and FeSn, at 1.7 and 2.6 times the measured."}, "notes": ["BoltzTraP2 interpolated the bands from 1101 irreducible k-points. The sums over the Fermi surface are at 300 K, without spin–orbit coupling. The plasma frequency is Drude's, unscreened. All electrons are taken to have one mean free path λ, which isn't calculated. Correlations that make electrons heavier are left out."], "values": {"plasma_frequency_eV": 3.79, "rms_fermi_velocity_1e5_m_per_s": 4.72, "resistivity_times_mean_free_path_1e-16_ohm_m2": 18.9, "lowest_plasma_frequency_eV": 3.24, "highest_plasma_frequency_eV": 4.37, "resistivity_times_mean_free_path_along_best_axis_1e-16_ohm_m2": 12.9, "resistivity_times_mean_free_path_along_worst_axis_1e-16_ohm_m2": 25.9}, "structure": {"cell": {"a": 9.857, "b": 4.218, "c": 6.524, "beta": 91.42}, "sites": [["Sc", "4i", 0.0832, 0, 0.2476], ["Pt", "4i", 0.201, 0, 0.7412], ["Ga", "4i", 0.372, 0, 0.0447], ["Ge", "4i", 0.3755, 0, 0.4552]], "relaxed_in": "r²SCAN", "starting_structure": "a calculated one from the Open Quantum Materials Database"}, "ground_state": {"method": "r²SCAN", "program": "dft", "energy_above_hull_meV_per_atom": 68, "magnetic_order": "none"}, "notes_on_the_results": {"notes": ["The plasma frequency is 4.37 eV at 12° from [10−1], 3.66 along b and 3.24 at 21° from the normal to the ab plane, with a root mean square of 3.79. On their own k-mesh, these sums have 0.42 states per eV and atom at the Fermi level.", "The resistivity times λ is 12.9 × 10⁻¹⁶ Ω m² at 4° from [10−1], 23.5 along b and 25.9 at 27° from [101], with a harmonic mean of 18.9."]}, "run_times": {"this_property": ["r²SCAN single point with band energies, 5 runs (8 atoms, 320 k-points): from 11 s (bands at 164 k-points) to 21 s (bands at 1,101 k-points) on 16 vCPUs (AMD EPYC), summing to 72 s.", "BoltzTraP2, band interpolation and Boltzmann transport, 3 runs (8 atoms, 5 bands): from 10 s (164 irreducible k-points) to 16 s (1,101 irreducible k-points) on 4 vCPUs (AMD EPYC), summing to 37 s.", "Together these used 22 vCPU-minutes."]}}